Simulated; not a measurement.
{"formula": "ScMgGa", "space_group": "P6_3/mmc", "property": "Bader charges", "method": {"name": "r²SCAN, with Bader's analysis of the density", "program": "our DFT code", "known_error": "In our tests on over 100 crystals, our DFT code's and VASP's mean charges of an element differed by 0.01 e in the median, and by about 0.3 e at most, in perchlorates, where our DFT code's match a calculation with all the electrons."}, "notes": ["A Bader charge is not an oxidation state: in a salt it's usually smaller, and in an alloy it also counts how the atoms share the space.", "Our own script averages the atoms' charges, and gives any maximum of the density on a bond between two like atoms of a non-metal or metalloid to those atoms.", "Electrons between the atoms, as in an electride, count as an atom's unless the density has a maximum there."], "caution": "The crystal's structure or ground state is in some doubt; see the notes after the results.", "values": {"mean_charges_e": {"Sc": 1.33, "Mg": 1.45, "Ga": -2.78}, "mean_basin_volumes_Å3": {"Sc": 13.7, "Mg": 6.9, "Ga": 38.1}}, "structure": {"cell": {"a": 4.573, "c": 6.481}, "sites": [["Sc", "2a", 0, 0, 0], ["Mg", "2c", "1/3", "2/3", 0.25], ["Ga", "2d", "1/3", "2/3", 0.75]], "relaxed_in": "r²SCAN", "starting_structure": "a calculated one from the Alexandria database"}, "ground_state": {"method": "r²SCAN", "program": "our DFT code", "energy_above_hull_meV_per_atom": 54, "magnetic_order": "none"}, "notes_on_the_results": {"notes": ["The remaining notes are on the crystal's structure and ground state.", "The crystal lies 54 meV per atom above another structure of this formula, one from OQMD in space group P6_3/mmc too but with its atoms arranged differently."]}, "run_times": {"this_property": ["Our DFT code, r²SCAN single point with Bader charges (6 atoms, 968 k-points): 12 s on 4 vCPUs (AMD EPYC)."]}}